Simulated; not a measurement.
{"subject": "A step of wet etching: the Si–N bond of Si(OH)₂–NH in the ring Si(OH)₂NH(SiH₂NH)₂, attacked in water by HF with H₃O⁺, with 3 further water molecules", "context": "The cluster is a free molecule that stands for one site of silicon nitride, with no lattice to hold it. The etchant is met in acidified HF. Clusters and etchants are crossed systematically, so this needn't be a workable etch, and one step's rate isn't a film's etch rate.", "cluster_smiles": "O[Si:1]1(O)N[SiH2]N[SiH2][NH:2]1", "etchant_smiles": "[FH:3].[OH3+]", "numbered_atoms": "1 is the centre, 2 leaves it, and 3 or an atom like it attacks. Protons on N, O, S and halogens are free to move, so the names are of the starting forms.", "total_charge": 1, "method": {"search": "A learned potential (OrbMol-v2), with a correction for the solvent that we fitted to DFT, searched at random for the complexes, intermediates and saddles, with protons passing directly or by way of the other molecules. It kept only paths on which the named etchant breaks the named bond, though a water may bind the centre too, and which leave the cluster's other bonds whole. So an attack by another of the molecules, on another bond or on a capping group may be faster. Most of that search ran on a quicker network that we taught to copy the potential, which then refined the lowest. All structures are closed shells, so no path by way of radicals, or of the solid's own electrons and holes, was searched.", "structures_and_vibrations": "B3LYP-D4 in PySCF, in a C-PCM continuum of water with SMD's radii (but at least 2 Å for metals), then converged the lowest candidates, followed each saddle downhill to both its ends by relaxations in short steps, and gave the vibrations, by differences of its forces. Its basis is def2-SVP on H to F, and def2-TZVP on heavier atoms without the main groups' f functions, with diffuse functions on N, chalcogens and halogens. Every structure, vibration and energy here is from DFT or beyond. ", "energies": "Final energies are single points by PySCF, in the def2-TZVPD basis with density fitting, in SMD's continuum of water at 25 °C, with SMD18's radii for Br and I and at least 2 Å for each metal. Elements past Kr have def2's scalar-relativistic core potentials, and there is no other relativity, no spin–orbit coupling and no counterpoise correction. The second continuum is C-PCM, with 1.2 times the van der Waals radii (1.32 Å for H, and at least 2.4 Å for metals) and no surface tensions. The values in a vacuum are on the same structures. There most ions with two or more negative charges don't bind their last electrons, which only the basis holds in. CCSD(T) is a composite estimate of its basis limit in a vacuum, with ωB97M-V's solvation energy added: Hartree–Fock in quadruple zeta, MP2's correlation extrapolated from triple and quadruple zeta (both by PySCF), and Psi4's DLPNO-CCSD(T) less its local MP2 in triple zeta, with its normal cut-offs, but for a tight one on pairs and looser ones on triples. The bases are jun-cc-pV(n+d)Z for H, B to F and Al to Cl, cc-pwCVnZ for the d block, and aug-cc-pwCVnZ less its highest diffuse shell for the heavier p block, with core potentials from Cu on. The d block's outer cores and the heavier p block's d shells are correlated, and other cores are frozen. On 14 small reactions of ours, the local approximation was 0.014 eV (0.6% of their mean size) from canonical CCSD(T) on average, and at most 0.04 eV (3%), and bound every complex a little too weakly.", "charges_and_bond_orders": "Charges, Wiberg's bond orders (both in intrinsic atomic orbitals) and frontier levels are ωB97M-V's in SMD. Atoms are numbered by their lines in that point's own structure, and angles are in degrees.", "free_energies": "A free energy adds to each method's energy the zero-point and thermal terms of a rigid rotor and harmonic oscillator, with Grimme's free-rotor entropy for soft modes, at 1 mol/L. Each state is the lowest arrangement that was found for it, with no symmetry number or entropy of conformers, so values are for one bond. Changes of conformer and of hydrogen bonds, the moves of protons away from an intermediate's centre or within the reactants' and products' complexes, and a metal's uptake of water are all taken to be fast.", "barriers_and_rates": "The barrier is the largest rise in free energy along the path, from the separate reactants, their complex, or any intermediate that is reached before that rise's top. B3LYP-D4, with estimated thermal terms, judges which minima off the path are so reached. But where such a minimum seemed deep enough to raise the barrier, and its way in lay within about 30 kJ/mol of that top, ωB97M-V at 25 °C settles it for all methods. Every method's barrier is along the path that is lowest by ωB97M-V, which needn't be its own lowest. Rates are Eyring's, with no tunnelling or recrossing. The continuum is that of pure water at 25 °C at every temperature, which is a rough stand-in for a hot or concentrated bath, and its own entropy is counted in the energy. Bringing molecules together costs a gas's entropy here, so a barrier from the separate reactants probably grows too fast with temperature, by roughly 15 kJ/mol in 100 K, and these rates give no reliable activation energy."}, "known_errors": "These calculations missed their check against measurements, in every method. On 31 measured rates of molecules in water, ωB97M-V's barriers are 13 kJ/mol (17%) off on average, which is over a hundredfold in rate. It orders 49 of 53 clearly different pairs of molecules' rates rightly, but its differences are about as far off as the measured ones are large. Against 19 etch rates of Si, Ge and their compounds, each taken as one site's barrier, it's 27 kJ/mol (30%) off, and orders only 16 of 21 clear pairs rightly, so it doesn't predict selectivities. Its 22 activation energies are 30 kJ/mol (51%) too low on average. No molecule tested an oxidation, fluoride's attack on Si, or any bond of Si or Ge but Si–O, and nothing tested HfO₂, ZrO₂, a low-k film or any III–V compound but AlN. For Si–N bonds, ωB97M-V's barriers are 38 kJ/mol (40%) too low on average against six etch rates of silicon nitride, and they wrongly make it faster than silica in dilute HF. In our own tests, three new searches in place of the one, with an earlier and less thorough way of following them up, moved 102 barriers by 4 kJ/mol (6%) on average, 13 of them by over 10, and by at most 26. Converging and vibrating the structures again in a triple-zeta basis on every atom moved 21 smaller cases' barriers by 1.2 kJ/mol (1.4%) on average, and by at most 4. The forces leave out the grid's response. Adding it, on a finer grid, moved 34 structures' free energies by 0.3 kJ/mol on average (0.4% of a typical barrier), and by at most 3.", "separate_reactants": {"about": "The zero of every level is the cluster alone at 1 mol/L, and the etchant together with its waters at 1 mol/L, each in the continuum. That leaves out the coming together of HF and H₃O⁺ from a dilute bath, whose free energy is +21 kJ/mol by ωB97M-V at 1 mol/L, from three waters round each.", "cluster": {"centre": "Si2", "centre's_charge": 1.85, "centre's_neighbours": [{"atoms": "Si2–N8", "group": "NH(Si), which leaves", "length_ang": 1.714, "bond_order": 0.77, "charge": -1.21, "hydrogen_bonds_accepted": 0}, {"atoms": "Si2–O1", "group": "OH", "length_ang": 1.651, "bond_order": 0.73, "charge": -0.91, "hydrogen_bonds_accepted": 0, "angle_from_the_leaving_atom": 110}, {"atoms": "Si2–O3", "group": "OH", "length_ang": 1.653, "bond_order": 0.73, "charge": -0.91, "hydrogen_bonds_accepted": 0, "angle_from_the_leaving_atom": 116}, {"atoms": "Si2–N4", "group": "NH(Si)", "length_ang": 1.709, "bond_order": 0.78, "charge": -1.21, "hydrogen_bonds_accepted": 0, "angle_from_the_leaving_atom": 106}], "highest_filled_eV": -9.532, "lowest_empty_eV": 0.694}, "etchant_with_its_waters": {"molecules": "HF + H₃O⁺ + 3 H₂O", "highest_filled_eV": -12.274, "imaginary_modes_counted_as_real_per_cm": ["30i"]}}, "mechanism": "associative: the centre takes a new group, and the bond breaks afterwards", "lowest_path_found": [{"point": "the reactants' complex", "molecules": "Si₃H₁₀N₃O₂⁺ + F⁻ + H₃O⁺ + 3 H₂O", "free_energy_at_25_C_kJ_per_mol": {"ωB97M-V": 4.6, "PBE0-D3(BJ)": 2.0, "r²SCAN-D4": 2.6, "LC-ωPBE-D3(BJ)": 6.1, "ωB97M-V in C-PCM": 2.9}, "energy_without_thermal_terms_by_ωB97M-V_kJ_per_mol": -74.2, "centre": "Si2", "centre's_charge": 1.87, "centre's_neighbours": [{"atoms": "Si2–N8", "group": "NH₂(Si), which leaves", "length_ang": 1.845, "bond_order": 0.53, "charge": -0.98, "hydrogen_bonds_accepted": 0}, {"atoms": "Si2–O1", "group": "OH", "length_ang": 1.621, "bond_order": 0.8, "charge": -0.92, "hydrogen_bonds_accepted": 0, "angle_from_the_leaving_atom": 105}, {"atoms": "Si2–O3", "group": "OH", "length_ang": 1.615, "bond_order": 0.83, "charge": -0.92, "hydrogen_bonds_accepted": 0, "angle_from_the_leaving_atom": 107}, {"atoms": "Si2–N4", "group": "NH(Si)", "length_ang": 1.697, "bond_order": 0.82, "charge": -1.2, "hydrogen_bonds_accepted": 0, "angle_from_the_leaving_atom": 106}]}, {"point": "saddle 1", "what": "Between the two ends of its descents, Si2–F9 forms.", "unstable_mode_per_cm": "167i", "that_mode_mostly_changes": ["Si2–F9"], "free_energy_at_25_C_kJ_per_mol": {"ωB97M-V": 21.1, "PBE0-D3(BJ)": 25.2, "r²SCAN-D4": 22.7, "LC-ωPBE-D3(BJ)": 23.3, "ωB97M-V in C-PCM": 13.9}, "energy_without_thermal_terms_by_ωB97M-V_kJ_per_mol": -48.2, "centre": "Si2", "centre's_charge": 1.85, "centre's_neighbours": [{"atoms": "Si2–N8", "group": "NH₂(Si), which leaves", "length_ang": 1.869, "bond_order": 0.52, "charge": -0.95, "hydrogen_bonds_accepted": 0}, {"atoms": "Si2–O1", "group": "OH", "length_ang": 1.629, "bond_order": 0.76, "charge": -0.89, "hydrogen_bonds_accepted": 1, "angle_from_the_leaving_atom": 99}, {"atoms": "Si2–O3", "group": "OH", "length_ang": 1.634, "bond_order": 0.79, "charge": -0.9, "hydrogen_bonds_accepted": 0, "angle_from_the_leaving_atom": 96}, {"atoms": "Si2–N4", "group": "NH(Si)", "length_ang": 1.699, "bond_order": 0.81, "charge": -1.2, "hydrogen_bonds_accepted": 0, "angle_from_the_leaving_atom": 101}, {"atoms": "Si2–F9", "group": "F", "length_ang": 2.406, "bond_order": 0.15, "charge": -0.63, "hydrogen_bonds_accepted": 1, "angle_from_the_leaving_atom": 174}]}, {"point": "intermediate 1", "what": "an adduct", "molecules": "Si₃H₁₀N₃O₂F + H₃O⁺ + 3 H₂O", "free_energy_at_25_C_kJ_per_mol": {"ωB97M-V": -21.4, "PBE0-D3(BJ)": -16.3, "r²SCAN-D4": -18.9, "LC-ωPBE-D3(BJ)": -19.0, "ωB97M-V in C-PCM": -18.6}, "energy_without_thermal_terms_by_ωB97M-V_kJ_per_mol": -105.5, "note": "It's the same molecule as intermediate 3, but for its conformer and any protons away from the centre, with a like group named as the one that leaves. So no saddle need be crossed between them.", "centre": "Si2", "centre's_charge": 1.85, "centre's_neighbours": [{"atoms": "Si2–N8", "group": "NH₂(Si), which leaves", "length_ang": 1.98, "bond_order": 0.42, "charge": -0.95, "hydrogen_bonds_accepted": 0}, {"atoms": "Si2–O1", "group": "OH", "length_ang": 1.698, "bond_order": 0.65, "charge": -0.86, "hydrogen_bonds_accepted": 1, "angle_from_the_leaving_atom": 86}, {"atoms": "Si2–O3", "group": "OH", "length_ang": 1.686, "bond_order": 0.68, "charge": -0.88, "hydrogen_bonds_accepted": 1, "angle_from_the_leaving_atom": 86}, {"atoms": "Si2–N4", "group": "NH(Si)", "length_ang": 1.729, "bond_order": 0.77, "charge": -1.19, "hydrogen_bonds_accepted": 0, "angle_from_the_leaving_atom": 93}, {"atoms": "Si2–F9", "group": "F", "length_ang": 1.711, "bond_order": 0.51, "charge": -0.64, "hydrogen_bonds_accepted": 0, "angle_from_the_leaving_atom": 175}]}, {"point": "saddle 2", "what": "Between the two ends of its descents, H16 moves from O13 to N4.", "unstable_mode_per_cm": "847i", "that_mode_mostly_changes": ["N4–H16", "O13–H16"], "free_energy_at_25_C_kJ_per_mol": {"ωB97M-V": -16.5, "PBE0-D3(BJ)": -16.1, "r²SCAN-D4": -19.9, "LC-ωPBE-D3(BJ)": -16.1, "ωB97M-V in C-PCM": -23.7}, "energy_without_thermal_terms_by_ωB97M-V_kJ_per_mol": -96.6, "centre": "Si2", "centre's_charge": 1.87, "centre's_neighbours": [{"atoms": "Si2–N8", "group": "NH₂(Si), which leaves", "length_ang": 1.983, "bond_order": 0.42, "charge": -0.95, "hydrogen_bonds_accepted": 0}, {"atoms": "Si2–O1", "group": "OH", "length_ang": 1.66, "bond_order": 0.73, "charge": -0.9, "hydrogen_bonds_accepted": 0, "angle_from_the_leaving_atom": 86}, {"atoms": "Si2–O3", "group": "OH", "length_ang": 1.67, "bond_order": 0.72, "charge": -0.87, "hydrogen_bonds_accepted": 1, "angle_from_the_leaving_atom": 86}, {"atoms": "Si2–N4", "group": "NH(Si)", "length_ang": 1.798, "bond_order": 0.62, "charge": -1.09, "hydrogen_bonds_accepted": 1, "angle_from_the_leaving_atom": 91}, {"atoms": "Si2–F9", "group": "F", "length_ang": 1.699, "bond_order": 0.52, "charge": -0.64, "hydrogen_bonds_accepted": 0, "angle_from_the_leaving_atom": 177}], "other_changing_bonds": [{"atoms": "N4–H16", "length_ang": 1.336, "bond_order": 0.39}, {"atoms": "O13–H16", "length_ang": 1.186, "bond_order": 0.45}]}, {"point": "intermediate 2", "what": "an adduct", "molecules": "Si₃H₁₁N₃O₂F⁺ + 4 H₂O", "free_energy_at_25_C_kJ_per_mol": {"ωB97M-V": -33.7, "PBE0-D3(BJ)": -24.9, "r²SCAN-D4": -27.3, "LC-ωPBE-D3(BJ)": -29.8, "ωB97M-V in C-PCM": -46.3}, "energy_without_thermal_terms_by_ωB97M-V_kJ_per_mol": -119.5, "centre": "Si2", "centre's_charge": 1.88, "centre's_neighbours": [{"atoms": "Si2–N8", "group": "NH₂(Si), which leaves", "length_ang": 2.005, "bond_order": 0.42, "charge": -0.95, "hydrogen_bonds_accepted": 0}, {"atoms": "Si2–O1", "group": "OH", "length_ang": 1.653, "bond_order": 0.74, "charge": -0.89, "hydrogen_bonds_accepted": 0, "angle_from_the_leaving_atom": 85}, {"atoms": "Si2–O3", "group": "OH", "length_ang": 1.638, "bond_order": 0.78, "charge": -0.88, "hydrogen_bonds_accepted": 1, "angle_from_the_leaving_atom": 91}, {"atoms": "Si2–N4", "group": "NH₂(Si)", "length_ang": 1.856, "bond_order": 0.53, "charge": -0.97, "hydrogen_bonds_accepted": 0, "angle_from_the_leaving_atom": 87}, {"atoms": "Si2–F9", "group": "F", "length_ang": 1.68, "bond_order": 0.53, "charge": -0.63, "hydrogen_bonds_accepted": 0, "angle_from_the_leaving_atom": 176}]}, {"point": "held point 1", "what": "No lower saddle was found for this part, in which Si2–N8 breaks. In its place this is the structure relaxed with Si2–N8 held apart, from which DFT falls to the bonded side when it's let go.", "force_left_on_that_bond_eV_per_ang": 0.07, "free_energy_at_25_C_kJ_per_mol": {"ωB97M-V": -23.7, "PBE0-D3(BJ)": -14.4, "r²SCAN-D4": -20.2, "LC-ωPBE-D3(BJ)": -15.0, "ωB97M-V in C-PCM": -30.7}, "energy_without_thermal_terms_by_ωB97M-V_kJ_per_mol": -90.9, "centre": "Si2", "centre's_charge": 1.99, "centre's_neighbours": [{"atoms": "Si2–N8", "group": "NH₂(Si), which leaves", "length_ang": 3.418, "bond_order": 0, "charge": -1.03, "hydrogen_bonds_accepted": 0}, {"atoms": "Si2–O1", "group": "OH", "length_ang": 1.586, "bond_order": 0.87, "charge": -0.92, "hydrogen_bonds_accepted": 0, "angle_from_the_leaving_atom": 73}, {"atoms": "Si2–O3", "group": "OH", "length_ang": 1.614, "bond_order": 0.79, "charge": -0.89, "hydrogen_bonds_accepted": 0, "angle_from_the_leaving_atom": 68}, {"atoms": "Si2–N4", "group": "NH₂(Si)", "length_ang": 1.804, "bond_order": 0.59, "charge": -1.01, "hydrogen_bonds_accepted": 0, "angle_from_the_leaving_atom": 79}, {"atoms": "Si2–F9", "group": "F", "length_ang": 1.606, "bond_order": 0.64, "charge": -0.58, "hydrogen_bonds_accepted": 0, "angle_from_the_leaving_atom": 176}]}, {"point": "the products' complex", "molecules": "Si₃H₁₁N₃O₂F⁺ + 4 H₂O", "free_energy_at_25_C_kJ_per_mol": {"ωB97M-V": -86.7, "PBE0-D3(BJ)": -81.7, "r²SCAN-D4": -82.7, "LC-ωPBE-D3(BJ)": -78.8, "ωB97M-V in C-PCM": -101.6}, "energy_without_thermal_terms_by_ωB97M-V_kJ_per_mol": -161.6, "centre": "Si2", "centre's_charge": 1.95, "centre's_neighbours": [{"atoms": "Si2–N8", "group": "NH₃(Si), which leaves", "length_ang": 4.201, "bond_order": 0, "charge": -0.8, "hydrogen_bonds_accepted": 0}, {"atoms": "Si2–O1", "group": "OH", "length_ang": 1.625, "bond_order": 0.78, "charge": -0.93, "hydrogen_bonds_accepted": 0}, {"atoms": "Si2–O3", "group": "OH", "length_ang": 1.634, "bond_order": 0.76, "charge": -0.91, "hydrogen_bonds_accepted": 1}, {"atoms": "Si2–N4", "group": "NH(Si)", "length_ang": 1.697, "bond_order": 0.79, "charge": -1.22, "hydrogen_bonds_accepted": 0}, {"atoms": "Si2–F9", "group": "F", "length_ang": 1.616, "bond_order": 0.61, "charge": -0.59, "hydrogen_bonds_accepted": 0}]}], "barrier": {"at_25_C_kJ_per_mol": {"ωB97M-V": 21.1, "PBE0-D3(BJ)": 25.2, "r²SCAN-D4": 22.7, "LC-ωPBE-D3(BJ)": 23.3, "ωB97M-V in C-PCM": 15.6}, "range_over_the_methods_kJ_per_mol": 9.6, "that_range_as_percent_of_ωB97M-V's_barrier": 45, "by_ωB97M-V_it_runs": "from the separate reactants to saddle 1", "its_parts_by_ωB97M-V_kJ_per_mol": {"energy_in_a_vacuum": -127.5, "the_continuum": 79.3, "zero_point_energy": 14.7, "thermal_enthalpy": 0.2, "minus_T_times_entropy": 54.5}, "the_same_rise_by_the_structures'_B3LYP-D4_kJ_per_mol": 24.1}, "rates": [{"celsius": 25, "barrier_by_ωB97M-V_kJ_per_mol": 21.1, "log10_of_the_rate_per_second_with_1_mol_per_L_of_etchant_with_its_parts_together": {"ωB97M-V": 9.1, "PBE0-D3(BJ)": 8.4, "r²SCAN-D4": 8.8, "LC-ωPBE-D3(BJ)": 8.7, "ωB97M-V in C-PCM": 10.1}}, {"celsius": 80, "barrier_by_ωB97M-V_kJ_per_mol": 31.5, "log10_of_the_rate_per_second_with_1_mol_per_L_of_etchant_with_its_parts_together": {"ωB97M-V": 8.2, "PBE0-D3(BJ)": 7.6, "r²SCAN-D4": 8.0, "LC-ωPBE-D3(BJ)": 7.9, "ωB97M-V in C-PCM": 9.3}}], "another_path": {"mechanism": "associative: the centre takes a new group, and the bond breaks afterwards", "points": ["the reactants' complex", {"point": "saddle 3", "what": "Between the two ends of its descents, Si2–F9 forms.", "unstable_mode_per_cm": "127i", "that_mode_mostly_changes": ["Si2–F9", "O13–H24"], "free_energy_at_25_C_kJ_per_mol": {"ωB97M-V": 21.6, "PBE0-D3(BJ)": 25.5, "r²SCAN-D4": 23.4, "LC-ωPBE-D3(BJ)": 23.3, "ωB97M-V in C-PCM": 16.0}, "energy_without_thermal_terms_by_ωB97M-V_kJ_per_mol": -48.2, "centre": "Si2", "centre's_charge": 1.85, "centre's_neighbours": [{"atoms": "Si2–N8", "group": "NH(Si), which leaves", "length_ang": 1.703, "bond_order": 0.8, "charge": -1.2, "hydrogen_bonds_accepted": 0}, {"atoms": "Si2–O1", "group": "OH", "length_ang": 1.632, "bond_order": 0.78, "charge": -0.9, "hydrogen_bonds_accepted": 0, "angle_from_the_leaving_atom": 118}, {"atoms": "Si2–O3", "group": "OH", "length_ang": 1.626, "bond_order": 0.77, "charge": -0.89, "hydrogen_bonds_accepted": 1, "angle_from_the_leaving_atom": 118}, {"atoms": "Si2–N4", "group": "NH₂(Si)", "length_ang": 1.861, "bond_order": 0.54, "charge": -0.95, "hydrogen_bonds_accepted": 0, "angle_from_the_leaving_atom": 102}, {"atoms": "Si2–F9", "group": "F", "length_ang": 2.497, "bond_order": 0.12, "charge": -0.62, "hydrogen_bonds_accepted": 1, "angle_from_the_leaving_atom": 79}], "other_changing_bonds": [{"atoms": "O13–H24", "length_ang": 1.18, "bond_order": 0.45}]}, {"point": "intermediate 3", "what": "an adduct", "molecules": "Si₃H₁₀N₃O₂F + H₃O⁺ + 3 H₂O", "free_energy_at_25_C_kJ_per_mol": {"ωB97M-V": -24.8, "PBE0-D3(BJ)": -20.5, "r²SCAN-D4": -22.5, "LC-ωPBE-D3(BJ)": -23.8, "ωB97M-V in C-PCM": -22.3}, "energy_without_thermal_terms_by_ωB97M-V_kJ_per_mol": -102.8, "note": "It's the same molecule as intermediate 1, but for its conformer and any protons away from the centre, with a like group named as the one that leaves. So no saddle need be crossed between them.", "centre": "Si2", "centre's_charge": 1.86, "centre's_neighbours": [{"atoms": "Si2–N8", "group": "NH(Si), which leaves", "length_ang": 1.731, "bond_order": 0.76, "charge": -1.2, "hydrogen_bonds_accepted": 0}, {"atoms": "Si2–O1", "group": "OH", "length_ang": 1.684, "bond_order": 0.68, "charge": -0.88, "hydrogen_bonds_accepted": 1, "angle_from_the_leaving_atom": 122}, {"atoms": "Si2–O3", "group": "OH", "length_ang": 1.684, "bond_order": 0.67, "charge": -0.88, "hydrogen_bonds_accepted": 1, "angle_from_the_leaving_atom": 120}, {"atoms": "Si2–N4", "group": "NH₂(Si)", "length_ang": 1.998, "bond_order": 0.41, "charge": -0.94, "hydrogen_bonds_accepted": 0, "angle_from_the_leaving_atom": 93}, {"atoms": "Si2–F9", "group": "F", "length_ang": 1.709, "bond_order": 0.51, "charge": -0.64, "hydrogen_bonds_accepted": 0, "angle_from_the_leaving_atom": 92}]}, "intermediate 1", "saddle 2", "intermediate 2", "held point 1", "the products' complex"], "barrier_at_25_C_kJ_per_mol": {"ωB97M-V": 21.6, "PBE0-D3(BJ)": 25.5, "r²SCAN-D4": 23.4, "LC-ωPBE-D3(BJ)": 23.3, "ωB97M-V in C-PCM": 16.0}}, "net_reaction": {"about": "That bond's reaction with the neutral reagent, between separate molecules in the continuum with no explicit water, each at 1 mol/L but for water, which is pure. Against eight measured equilibria, ωB97M-V's net reactions are 28 kJ/mol (109%) too favourable for the four in which HF replaces a borate's OH, and 6 (47%) off on average for the rest. Against the NBS tables (Wagman et al., J. Phys. Chem. Ref. Data 11, Suppl. 2, 1982), ωB97M-V in SMD hydrates a lone HF 14 kJ/mol (43%) too weakly, and a water 4 kJ/mol (16%) too strongly, which by itself makes the side with HF too high.", "smiles": "F + O[Si]1(O)N[SiH2]N[SiH2]N1 >> N[SiH2]N[SiH2]N[Si](O)(O)F", "free_energy_at_25_C_kJ_per_mol": {"ωB97M-V": -70.0, "PBE0-D3(BJ)": -71.3, "r²SCAN-D4": -80.2, "LC-ωPBE-D3(BJ)": -65.5, "CCSD(T)": -67.3, "ωB97M-V in C-PCM": -71.4}, "energy_without_thermal_terms_by_ωB97M-V_kJ_per_mol": -112.8}, "other_saddles_or_held_points": {"about": "These are the structures' own B3LYP-D4 energies, with no thermal terms, above the reactants' complex. None is on the paths above.", "list": [{"between": ["an adduct", "an adduct"], "is_a_saddle": true, "energy_kJ_per_mol": -4.0, "changing_bonds_ang": ["O–H 1.20", "O–H 1.21"]}, {"between": ["the products' complex", "an adduct"], "is_a_saddle": true, "energy_kJ_per_mol": 9.6, "changing_bonds_ang": ["Si–N 2.96"]}, {"between": ["the products' complex", "intermediate 1"], "is_a_saddle": true, "energy_kJ_per_mol": 11.8, "changing_bonds_ang": ["Si–N 2.44"]}, {"between": ["intermediate 1", "an adduct"], "is_a_saddle": true, "energy_kJ_per_mol": 12.1, "changing_bonds_ang": ["O–H 1.14", "O–H 1.28"]}, {"between": ["intermediate 2", "an adduct"], "is_a_saddle": true, "energy_kJ_per_mol": 15.4, "changing_bonds_ang": ["Si–O 2.79"]}, {"between": ["the reactants' complex", "an adduct"], "is_a_saddle": true, "energy_kJ_per_mol": 58.4, "changing_bonds_ang": ["Si–F 2.16", "F–H 1.18", "O–H 1.17"]}]}, "starts_in_the_search": 9019, "series": ["Si(OH)₂ in a ring of NH and SiH₂, in which what changes is the ring's size", "Si(OH)₂–NH in the ring Si(OH)₂NH(SiH₂NH)₂ with each etchant"], "structures_ang": {"the separate cluster": ["O 2.888 0.166 -0.061", "Si 1.326 0.661 0.145", "O 1.618 2.244 0.519", "N 0.466 -0.119 1.399", "Si -0.906 -1.169 1.276", "N -1.825 -0.669 -0.099", "Si -1.240 0.029 -1.561", "N 0.431 0.388 -1.290", "H 3.028 -0.765 -0.286", "H 0.852 2.788 0.754", "H 0.819 0.038 2.346", "H -0.475 -2.589 1.155", "H -1.737 -1.056 2.500", "H -2.838 -0.775 -0.021", "H -1.320 -0.876 -2.740", "H -2.066 1.223 -1.889", "H 0.979 0.482 -2.148"], "the reactants' complex": ["O 0.815 1.323 -1.499", "Si -0.613 0.798 -0.940", "O -1.255 -0.455 -1.731", "N -1.740 2.058 -0.793", "Si -1.514 3.526 0.106", "N -0.537 3.007 1.442", "Si -0.583 1.442 2.127", "N -0.257 0.233 0.780", "F 0.404 -2.361 -2.249", "O 0.650 -3.075 0.029", "O 2.478 -0.719 -2.022", "O 2.307 -1.158 0.663", "O -1.587 -2.307 1.211", "H 1.516 0.656 -1.729", "H -0.660 -1.218 -1.994", "H -2.609 1.957 -1.321", "H -2.858 4.030 0.472", "H -0.773 4.595 -0.602", "H 0.166 3.653 1.803", "H 0.478 1.268 3.132", "H -1.915 1.035 2.608", "H -0.823 -0.624 0.967", "H 0.727 -0.107 0.829", "H -0.216 -2.865 0.495", "H -1.748 -2.625 2.114", "H 0.524 -2.806 -1.008", "H 3.162 -0.722 -2.710", "H 1.811 -1.406 -2.272", "H 2.640 -0.964 -0.246", "H 3.081 -1.258 1.237", "H -2.403 -2.495 0.718", "H 1.331 -2.417 0.384"], "saddle 1": ["O -0.693 0.185 -0.796", "Si -0.929 -0.332 0.730", "O -2.273 0.204 1.490", "N 0.517 -0.692 1.547", "Si 1.248 -2.088 2.265", "N 0.628 -3.440 1.376", "Si -0.308 -3.323 -0.041", "N -1.572 -2.049 0.363", "F -0.275 1.888 1.387", "O 0.073 3.438 -0.348", "O -1.819 2.358 -1.943", "O 1.924 0.166 -1.726", "O 2.397 2.810 -1.340", "H -1.182 0.952 -1.189", "H -2.191 1.111 1.827", "H 1.062 0.161 1.694", "H 2.716 -1.914 2.152", "H 0.916 -2.284 3.698", "H 0.682 -4.359 1.819", "H -1.015 -4.582 -0.333", "H 0.370 -2.757 -1.220", "H -2.251 -1.959 -0.408", "H -2.131 -2.386 1.162", "H 0.977 3.237 -0.766", "H -0.081 2.693 0.508", "H -0.611 3.189 -1.022", "H -2.741 2.588 -1.743", "H -1.746 2.387 -2.911", "H 2.418 -0.388 -1.102", "H 0.992 0.126 -1.411", "H 2.596 3.221 -2.195", "H 2.302 1.838 -1.524"], "intermediate 1": ["O -0.146 0.622 1.806", "Si 0.840 1.326 0.617", "O 2.365 0.632 0.426", "N 0.242 2.561 -0.436", "Si -0.837 2.735 -1.774", "N -0.604 1.344 -2.775", "Si 0.439 0.060 -2.348", "N 0.203 -0.124 -0.572", "F 1.444 2.479 1.726", "O 0.178 -1.918 2.305", "O -1.412 -3.021 0.657", "O -2.653 -0.775 -0.289", "O 2.571 -1.986 1.371", "H -0.151 1.115 2.642", "H 3.070 1.129 0.868", "H 0.540 3.478 -0.097", "H -2.271 2.812 -1.388", "H -0.495 4.012 -2.450", "H -1.261 1.185 -3.540", "H 0.031 -1.185 -3.030", "H 1.881 0.312 -2.540", "H 0.648 -0.988 -0.243", "H -0.809 -0.275 -0.409", "H -0.462 -2.413 1.655", "H 3.263 -2.057 2.048", "H -0.007 -0.928 2.181", "H -1.958 -2.274 0.305", "H -2.038 -3.638 1.067", "H -3.164 -0.820 -1.113", "H -3.219 -0.293 0.335", "H 2.631 -1.063 1.025", "H 1.143 -2.042 1.972"], "saddle 2": ["O -1.740 -2.559 0.221", "Si -0.982 -1.340 -0.612", "O -1.761 -0.022 -1.280", "N 0.815 -1.338 -0.561", "Si 1.662 -2.301 0.675", "N 1.096 -1.723 2.192", "Si -0.434 -1.075 2.613", "N -1.050 -0.332 1.094", "F -1.000 -2.182 -2.089", "O -1.262 2.682 -1.154", "O 0.288 2.361 1.057", "O 0.931 2.149 -2.739", "O 1.841 0.965 -0.563", "H 0.555 3.096 1.629", "H -1.980 -0.133 -2.218", "H 1.330 -0.105 -0.543", "H 3.114 -2.058 0.551", "H 1.370 -3.730 0.421", "H 1.766 -1.794 2.962", "H -0.271 -0.015 3.629", "H -1.456 -2.044 3.051", "H -0.593 0.587 0.981", "H 1.428 2.931 -3.026", "H -2.045 -0.102 1.219", "H -1.925 -3.357 -0.297", "H -0.309 2.732 0.364", "H 1.378 1.522 0.130", "H -1.559 1.741 -1.149", "H 1.138 -1.668 -1.480", "H 0.116 2.497 -2.306", "H -2.051 3.215 -1.335", "H 1.590 1.399 -1.437"], "intermediate 2": ["O -1.035 -2.738 0.193", "Si -0.729 -1.279 -0.522", "O -1.776 -0.059 -0.828", "N 1.068 -0.926 -0.824", "Si 2.238 -2.132 -0.104", "N 1.989 -1.996 1.582", "Si 0.571 -1.610 2.476", "N -0.434 -0.623 1.350", "F -0.860 -1.881 -2.085", "O -1.029 1.697 -2.866", "O -0.362 3.304 -0.777", "O -2.195 2.002 0.809", "O 1.324 1.553 0.447", "H -0.223 4.241 -0.977", "H -1.977 0.654 -0.159", "H 1.303 0.033 -0.458", "H 3.603 -1.719 -0.470", "H 1.864 -3.415 -0.728", "H 2.838 -2.088 2.147", "H 0.945 -0.775 3.636", "H -0.260 -2.748 2.906", "H -0.040 0.332 1.302", "H -3.091 2.364 0.737", "H -1.370 -0.508 1.760", "H -1.214 -3.473 -0.413", "H -0.591 2.859 -1.633", "H 0.830 2.287 0.007", "H -1.399 1.011 -2.265", "H 1.215 -0.883 -1.842", "H -1.617 2.633 0.319", "H -1.769 1.967 -3.431", "H 2.183 1.916 0.708"], "held point 1": ["O 2.336 0.838 -1.038", "Si 1.625 2.093 -0.379", "O 0.602 2.843 -1.378", "N 0.819 1.710 1.188", "Si -0.914 2.289 1.533", "N -2.019 1.183 0.874", "Si -2.260 0.687 -0.781", "N -0.849 -0.009 -1.447", "F 2.748 3.152 0.066", "O 2.145 -1.720 -0.571", "O 0.848 -0.929 1.755", "O -1.427 -2.312 1.014", "O -0.013 -3.299 -1.222", "H 2.198 -0.143 -0.873", "H 0.398 3.786 -1.275", "H 1.423 2.071 1.944", "H -0.992 2.315 3.003", "H -0.962 3.626 0.919", "H -2.451 0.562 1.562", "H -2.556 1.869 -1.622", "H -3.433 -0.218 -0.719", "H -0.481 -0.907 -1.148", "H 0.815 0.643 1.369", "H 1.422 -2.304 -0.909", "H 2.976 -2.201 -0.709", "H -0.509 0.255 -2.368", "H -0.013 -1.379 1.577", "H 1.443 -1.292 1.063", "H -1.027 -2.745 0.228", "H -1.661 -3.040 1.609", "H -0.430 -3.181 -2.091", "H 0.198 -4.245 -1.173"], "the products' complex": ["O -1.065 -2.399 0.323", "Si -0.215 -1.588 1.446", "O -0.997 -0.280 2.035", "N 1.331 -1.200 0.864", "Si 2.052 -1.621 -0.651", "N 1.211 -0.954 -2.024", "Si 0.981 0.676 -2.442", "N -0.468 1.361 -1.536", "F -0.128 -2.619 2.688", "O -3.577 0.243 1.051", "O 0.136 1.968 1.181", "O 2.695 1.346 1.858", "O -2.435 -0.662 -1.231", "H -1.568 -1.858 -0.341", "H -0.624 0.611 1.777", "H 1.857 -0.494 1.393", "H 2.052 -3.083 -0.867", "H 3.423 -1.068 -0.605", "H 0.657 -1.629 -2.557", "H 2.106 1.510 -1.985", "H 0.626 0.854 -3.860", "H -0.840 2.214 -1.974", "H 1.089 1.861 1.430", "H -3.022 -0.333 -0.502", "H -4.258 -0.315 1.457", "H -2.748 0.029 1.535", "H -1.253 0.667 -1.493", "H -0.144 2.829 1.527", "H 3.398 1.641 1.259", "H 2.988 1.620 2.742", "H -3.018 -0.938 -1.954", "H -0.238 1.612 -0.545"], "saddle 3": ["O -2.021 -1.304 1.522", "Si -0.768 -0.837 0.585", "O 0.542 -0.255 1.352", "N -0.117 -2.536 0.200", "Si -0.689 -3.311 -1.374", "N -0.188 -2.228 -2.588", "Si -0.524 -0.528 -2.562", "N -1.125 -0.230 -0.965", "F -1.914 1.303 1.173", "O 1.102 2.989 -0.909", "O 0.918 1.722 3.159", "O 2.567 0.771 -0.305", "O -0.399 3.093 1.239", "H 1.918 0.317 0.276", "H 0.554 0.457 2.040", "H 0.914 -2.504 0.189", "H -0.014 -4.613 -1.491", "H -2.144 -3.426 -1.174", "H 0.480 -2.576 -3.278", "H 0.726 0.194 -2.906", "H -1.584 -0.100 -3.506", "H -1.758 0.572 -0.911", "H 2.705 0.164 -1.048", "H -1.184 2.214 1.181", "H 0.582 2.824 -1.711", "H 1.656 2.176 -0.782", "H 1.862 1.807 3.368", "H 0.464 1.693 4.017", "H -0.344 -3.141 1.004", "H -2.578 -0.575 1.840", "H 0.161 3.072 0.396", "H 0.198 2.797 1.971"], "intermediate 3": ["O 1.353 1.719 -0.602", "Si 0.731 1.490 0.946", "O -0.933 1.276 1.095", "N 0.781 -0.457 0.497", "Si 0.666 -1.650 1.847", "N 2.124 -1.440 2.709", "Si 2.840 0.110 2.995", "N 1.765 1.279 2.318", "F 0.594 3.172 1.216", "O -1.528 -1.098 -2.313", "O -2.655 -0.416 -0.125", "O -3.219 -0.910 -4.273", "O 0.432 0.454 -2.828", "H -2.774 -1.177 0.466", "H -1.408 2.087 1.330", "H 0.033 -0.610 -0.189", "H -0.571 -1.297 2.569", "H 0.581 -3.017 1.295", "H 2.685 -2.272 2.895", "H 4.202 0.119 2.398", "H 2.989 0.432 4.436", "H 1.827 2.157 2.837", "H -3.723 -1.728 -4.416", "H 0.177 1.142 -3.463", "H -2.207 -1.023 -3.066", "H -1.984 -0.826 -1.427", "H -2.058 0.207 0.364", "H 1.504 2.650 -0.827", "H 1.647 -0.636 -0.026", "H -3.892 -0.226 -4.122", "H -0.749 -0.448 -2.507", "H 0.768 0.939 -2.031"]}, "run_times": ["search by a learned potential (OrbMol-v2) plus a model of solvation (32 atoms): 1,120 s on 32 vCPUs (AMD EPYC).", "convergence of saddles, with the descents to their ends, by B3LYP-D4 in C-PCM water, in PySCF, 10 runs (32 atoms): 536 to 1,197 s each on 16 vCPUs (AMD EPYC, Intel Xeon).", "relaxation of the lowest candidates by B3LYP-D4 in C-PCM water, in PySCF, 5 runs (32 atoms): 334 to 957 s each on 16 vCPUs (AMD EPYC, Intel Xeon).", "vibrations by B3LYP-D4 in C-PCM water, in PySCF, 9 runs (32 atoms): 672 to 1,218 s each on 32 vCPUs (AMD EPYC, Intel Xeon).", "def2-TZVPD single points in PySCF, in four functionals in SMD water, and in ωB97M-V also in C-PCM and a vacuum, 14 runs (32 atoms): 581 to 968 s each on 8 vCPUs (AMD EPYC, Intel Xeon).", "search by a learned potential (OrbMol-v2) plus a model of solvation, 3 runs (15 to 19 atoms): 175 to 392 s each on 16 vCPUs (AMD EPYC).", "relaxation of the lowest candidates by B3LYP-D4 in C-PCM water, in PySCF, 2 runs (17 to 19 atoms): 213 to 252 s each on 8 vCPUs (AMD EPYC, Intel Xeon).", "vibrations by B3LYP-D4 in C-PCM water, in PySCF, 2 runs (17 to 19 atoms): 211 to 235 s each on 16 vCPUs (AMD EPYC).", "relaxation of the lowest candidates by B3LYP-D4 in C-PCM water, in PySCF, 2 runs (2 to 15 atoms): 12 to 165 s each on 4 vCPUs (AMD EPYC, Intel Xeon).", "vibrations by B3LYP-D4 in C-PCM water, in PySCF, 2 runs (2 to 15 atoms): 7 to 311 s each on 4 vCPUs (AMD EPYC).", "search by a learned potential (OrbMol-v2) plus a model of solvation (2 atoms): 11 s on 4 vCPUs (AMD EPYC).", "def2-TZVPD single points in PySCF, in four functionals in SMD water, and in ωB97M-V also in C-PCM and a vacuum, 4 runs (2 to 19 atoms): 11 to 407 s each on 4 vCPUs (AMD EPYC)."]}